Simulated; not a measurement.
{"formula": "Rh10GeAs4", "space_group": "R-3m", "property": "Bader charges", "method": {"name": "r²SCAN, with Bader's analysis of the density", "program": "our DFT code", "known_error": "In our tests on over 100 crystals, our DFT code's and VASP's mean charges of an element differed by 0.01 e in the median, and by about 0.3 e at most, in perchlorates, where our DFT code's match a calculation with all the electrons."}, "notes": ["Sites are numbered by element in the order of the structure's list, and are given only where an element's atoms differ by 0.05 e or more.", "A Bader charge is not an oxidation state: in a salt it's usually smaller, and in an alloy it also counts how the atoms share the space.", "Our own script averages the atoms' charges, and gives any maximum of the density on a bond between two like atoms of a non-metal or metalloid to those atoms.", "Electrons between the atoms, as in an electride, count as an atom's unless the density has a maximum there."], "values": {"mean_charges_e": {"Rh": -0.14, "Ge": 0.52, "As": 0.22}, "charges_of_unlike_sites_e": {"Rh1": -0.15, "Rh2": -0.11, "Rh3": -0.1, "Rh4": -0.24, "Rh5": -0.1}, "mean_basin_volumes_Å3": {"Rh": 16.6, "Ge": 12.0, "As": 13.2}}, "structure": {"cell": {"a": 4.027, "c": 49.264}, "sites": [["Rh", "6c", 0, 0, 0.0506], ["Rh", "6c", 0, 0, 0.15], ["Rh", "6c", 0, 0, 0.2498], ["Rh", "6c", 0, 0, 0.3503], ["Rh", "6c", 0, 0, 0.45], ["Ge", "3a", 0, 0, 0], ["As", "6c", 0, 0, 0.2], ["As", "6c", 0, 0, 0.3998]], "relaxed_in": "r²SCAN", "starting_structure": "a calculated one, made by putting other elements into a structure from the Materials Project or the Crystallography Open Database and relaxing it with the learned potential PET-OMat"}, "ground_state": {"method": "r²SCAN", "program": "our DFT code", "energy_above_hull_meV_per_atom": 6, "magnetic_order": "none"}, "run_times": {"this_property": ["Our DFT code, r²SCAN single point with Bader charges (15 atoms, 400 k-points): 86 s on 4 vCPUs (Intel Xeon)."]}}